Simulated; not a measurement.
{"title": "On CuCl₂(001), one Cu atom takes 1 HCOO in exchange for the surface's halide", "sort": "ligand exchange", "process": "A model of a step in thermal atomic layer etching. Materials and reagents are varied systematically, so this pair needn't be a known or workable etch.", "surface": "CuCl₂(001). The reacting atom is one of the top Cu atoms, chosen for its low coordination. It starts with 4 Cl as neighbours, of which no Cl is terminal.", "notation": "Each energy is that of its equation's right side less the left, so it's negative where energy is released. What isn't in square brackets is a gas.", "series": [{"series": "On chlorides, heavier halides and chlorinated surfaces, a metal atom takes 1 HCOO in exchange for the surface's halide", "what_changes": "the surface", "here": "CuCl₂(001)"}, {"series": "On CuCl₂(001), one Cu atom takes 1 of an anionic ligand in exchange for the surface's halide", "what_changes": "the ligand", "here": "HCOO"}, {"series": "On CuCl₂(001), one Cu atom takes one HCOO after another", "what_changes": "their number", "here": 1}], "method": {"slab": "The slab was cut from the crystal, at r²SCAN+rVV10's lattice, as a stoichiometric and nonpolar one whose ending the learned potential PET-MAD chose. Both its sides were relaxed in r²SCAN+rVV10 before its lowest atoms were held. Its ions start in high spin, all parallel. The searches for lower electronic states keep that order, and no Hubbard U is used. For this record DFT relaxed all but the 30 held atoms of the slab's 90 (Cu₃₀Cl₆₀), in a periodic cell of 13.04 by 13.04 Å at 101° (1.67 nm²) that is 27.5 Å high.", "dft": "Plane-wave PAW DFT in our DFT code, with a cutoff of 570 eV (around which the plane waves fade out), the Γ point alone, Gaussian smearing of 0.02 eV and a dipole correction. Each gas is one molecule in a box, at the same cutoff. Structures were converged on r²SCAN+rVV10's own forces, to 0.03 eV/Å unless a doubt says otherwise, by our optimiser, in which a learned potential only chooses the next point. Each energy is then a single point with a search for lower electronic states, magnetic ones included. The values in HSE06-D3(BJ), rev-vdW-DF2 and RPBE are such single points on r²SCAN+rVV10's structures, and not those methods' own minima or saddles. RPBE has no dispersion term, so can put a state that dispersion binds, as it does a large adsorbed molecule, far too high.", "search": "Each changed surface was searched with the potential PET-MAD-S 1.6, learned from r²SCAN without spin, with D3(BJ) added, in 144 to 480 relaxations from random starts, short hot dynamics, ligands placed anew and hops of anions. The lowest forms were then annealed and ranked again by a second learned potential, for further starts. Only forms in which every ligand is whole and bonded to the reacting atom, and no other metal atom has moved by over 1.6 Å, were counted. Those counts include a deeper search, from new starts and with more moves of anions, for the surface without its Cu atom and 2 Cl. The vacancy was also searched without the limit on moves, which gained 0.1 eV at most. Molecules' shapes and spins were searched with the learned potential OrbMol-v2. DFT relaxed the lowest one or few of each, and its own lowest is given. A lower form may exist.", "crystal": "The bulk crystal is CuCl₂ in the space group C2/m, relaxed in r²SCAN+rVV10, with a 7×7×4 mesh of k-points. It starts as a ferromagnet, and its largest moment in μB ends at 0.7 in HSE06-D3(BJ), 0.5 in RPBE, 0.5 in rev-vdW-DF2 and 0.6 in r²SCAN+rVV10."}, "known_errors": ["This sort missed our check against the temperatures at which chlorosilanes and TiCl₄ begin to etch fluoride powders, which tests only an order. Over 17 cases, the energy of an atom's whole removal from one flat face in r²SCAN+rVV10 put 28 of 38 like pairs (74%) in the measured order, where the mark was 75% and chance gives 50%. Those cases rest on seven slabs, and no other ligand or sort of surface was tested.", "A search with twice the effort and another seed led DFT to a form of one of the changed surfaces over 0.1 eV lower in 11 of 46 repeated cases (by up to 1.33 eV). Those repeats were made without any deeper search. On halides, slabs with 1.5 to 2.1 times the atoms changed 12 cases' energies by 0.076 eV on average (2.1% of their mean size), and by at most 0.22. VASP, on the same structures and where it found the same total moments, changed 26 cases' energies by 0.035 eV on average (1.3% of their mean size), and by at most 0.18. A finer k-mesh changed 24 cases' energies by 0.007 eV on average (0.2% of their mean size), and by at most 0.08.", "With two or more ligands on the atom, one search alone can miss a far lower form. ", "Molecules and crystals passed our check of the changes between like cases, against measured or tabulated enthalpies, which include the vibrations that these energies lack. r²SCAN+rVV10's mean errors, with their shares of the enthalpies' mean size, were 0.17 eV (5%) for 19 sublimations of halides, 0.10 eV (9%) for 13 gaseous dimers and adducts, 0.31 eV (33%) for 9 gas reactions that each exchange two to four F for Cl (half of it from InF₃ alone) and 0.33 eV (35%) for 4 reactions that form gaseous acetylacetonates. In the first two groups its values mostly lie above the enthalpies. On r²SCAN+rVV10's structures the four shares were 4, 8, 50 and 52% in HSE06-D3(BJ); 11, 10, 39 and 46% in rev-vdW-DF2; 43, 42, 41 and 53% in RPBE; 4, 5, 35 and 24% in ωB97M-V.", "Energies are electronic ones, extrapolated to no smearing, with no zero-point, thermal or entropy terms and no spin–orbit coupling. They hold for this slab and coverage, and the slab's size wasn't varied for this case.", "These are differences between minima. No barrier was calculated, nor any decomposition of the ligands, and each gas is the one written molecule, though some would condense or form larger ones."], "values": [{"quantity": "energy to take up the last ligand from its acid", "definition": "[the starting surface] + HCOOH → [the surface with 1 HCOO on its Cu atom and 1 Cl fewer] + HCl", "eV": {"r²SCAN+rVV10": 0.63, "HSE06-D3(BJ)": 0.74, "rev-vdW-DF2": 0.62, "RPBE": 0.75}, "agreement": "The 3 methods with dispersion agree on the sign, and span 0.12 eV, or 19% of r²SCAN+rVV10's value. RPBE, without dispersion, has the same sign as r²SCAN+rVV10."}, {"quantity": "energy for the atom to leave with its ligands", "definition": "[the surface with 1 HCOO on its Cu atom and 1 Cl fewer] → [the surface without its Cu atom and 2 Cl] + CuCl(HCOO)", "eV": {"r²SCAN+rVV10": 2.99, "HSE06-D3(BJ)": 3.05, "rev-vdW-DF2": 2.38, "RPBE": 0.78}, "agreement": "The 3 methods with dispersion agree on the sign, and span 0.67 eV, or 22% of r²SCAN+rVV10's value. RPBE, without dispersion, has the same sign as r²SCAN+rVV10."}, {"quantity": "energy for the atom to leave as its plain halide", "definition": "[the starting surface] → [the surface without its Cu atom and 2 Cl] + CuCl₂", "eV": {"r²SCAN+rVV10": 3.57, "HSE06-D3(BJ)": 3.71, "rev-vdW-DF2": 2.79, "RPBE": 1.26}, "agreement": "The 3 methods with dispersion agree on the sign, and span 0.92 eV, or 26% of r²SCAN+rVV10's value. RPBE, without dispersion, has the same sign as r²SCAN+rVV10."}, {"quantity": "energy of the whole removal from this site", "definition": "[the starting surface] + HCOOH → [the surface without its Cu atom and 2 Cl] + CuCl(HCOO) + HCl", "eV": {"r²SCAN+rVV10": 3.62, "HSE06-D3(BJ)": 3.79, "rev-vdW-DF2": 2.99, "RPBE": 1.54}, "agreement": "The 3 methods with dispersion agree on the sign, and span 0.80 eV, or 22% of r²SCAN+rVV10's value. RPBE, without dispersion, has the same sign as r²SCAN+rVV10."}, {"quantity": "energy of the whole removal from the bulk crystal", "definition": "[one Cu atom's share of the bulk crystal] + HCOOH → CuCl(HCOO) + HCl", "eV": {"r²SCAN+rVV10": 2.07, "HSE06-D3(BJ)": 2.2, "rev-vdW-DF2": 1.77, "RPBE": 0.81}, "agreement": "The 3 methods with dispersion agree on the sign, and span 0.43 eV, or 21% of r²SCAN+rVV10's value. RPBE, without dispersion, has the same sign as r²SCAN+rVV10."}], "notes": ["In 4 of the slabs the program warned of a lower magnetic state than the order that is kept.", "In RPBE and rev-vdW-DF2 a slab has next to no gap where r²SCAN+rVV10 gives it one, so those values are less sure.", "HSE06-D3(BJ)'s values are less sure, since the program warned of the surface without its Cu atom and 2 Cl (lower energy magnetic state).", "rev-vdW-DF2's values are less sure, since the program warned of the starting surface, the surface with 1 HCOO on its Cu atom and 1 Cl fewer, the surface without its Cu atom and 2 Cl and CuCl₂ (lower energy magnetic state, fractionally occupied shell).", "RPBE's values are less sure, since the program warned of the starting surface, the surface with 1 HCOO on its Cu atom and 1 Cl fewer, the surface without its Cu atom and 2 Cl and CuCl₂ (lower energy magnetic state, changed orbitals)."], "states": {"about": "All of these are r²SCAN+rVV10's, unless a key names another method. An atom's number is its place in the cell, and a bonded neighbour is any atom within about 1.3 times the sum of the covalent radii. Atoms' moments are Hirshfeld's. A slab's gap and edges are those of the whole thin slab at its k-points, surface states and underside included, so they aren't the material's own. Where a molecule has no bound empty level, its LUMO is a state of its box. The dipole is the whole cell's, and is positive where its positive end is on top. Numbers differ from state to state. Positions are those of the reacting atom, its ligands and their bonded neighbours, or of the atoms around a vacancy, with the vacuum along +z.", "each": [{"state": "the starting surface", "formula": "Cu₃₀Cl₆₀", "bonded_neighbours_Å": {"Cu22": "Cl46 2.28, Cl54 2.28, Cl73 2.28, Cl81 2.28"}, "bonds_that_tie_it_to_the_surface_Å": {"Cu22": [2.28, 2.28, 2.28, 2.28]}, "bader_charges_e": {"Cu22": 1.01}, "moments_muB": {"cell": 30.0, "Cu22": 0.58, "sizes on the other Cu": "0.58 to 0.58"}, "gap_eV": {"r²SCAN+rVV10": 0.87, "HSE06-D3(BJ)": 2.53}, "band_edges_from_the_vacuum_eV": {"r²SCAN+rVV10": {"highest_filled": -7.12, "lowest_empty": -6.25}, "HSE06-D3(BJ)": {"highest_filled": -7.99, "lowest_empty": -5.46}}, "dipole_e_Å": 0.0, "positions_Å": "Cu22 5.84 7.99 13.11; Cl46 7.50 8.77 11.75; Cl54 5.40 6.21 11.75; Cl73 6.27 9.77 14.47; Cl81 4.18 7.21 14.47"}, {"state": "the surface with 1 HCOO on its Cu atom and 1 Cl fewer", "formula": "Cu₃₀CHO₂Cl₅₉", "other_starts_relaxed_by_dft_lie_higher_by_eV": [0.0, 0.03, 0.21], "bonded_neighbours_Å": {"Cu22": "O92 1.98, Cl80 2.27, Cl46 2.28, Cl72 2.30"}, "bonds_that_tie_it_to_the_surface_Å": {"Cu22": [2.27, 2.28, 2.3]}, "ligands'_bonds_to_metal_atoms_Å": ["HCOO: O92–Cu22 1.98, O92–Cu25 1.99"], "rise_from_its_starting_place_Å": -0.06, "bader_charges_e": {"Cu22": 1.06, "O90": -1.16, "O92": -1.18, "sum over the ligands": -0.59}, "moments_muB": {"cell": 30.0, "Cu22": 0.6, "sizes on the other Cu": "0.57 to 0.60"}, "gap_eV": {"r²SCAN+rVV10": 0.86, "HSE06-D3(BJ)": 2.54}, "band_edges_from_the_vacuum_eV": {"r²SCAN+rVV10": {"highest_filled": -7.23, "lowest_empty": -6.37}, "HSE06-D3(BJ)": {"highest_filled": -8.15, "lowest_empty": -5.62}}, "dipole_e_Å": -0.1, "positions_Å": "Cu22 5.77 7.99 13.05; Cu25 3.79 5.48 13.13; Cl46 7.46 8.79 11.74; Cl72 6.22 9.76 14.44; Cl80 5.41 6.21 11.69; O90 3.76 6.42 16.16; C91 4.26 7.23 15.45; O92 4.34 7.12 14.11; H93 4.71 8.17 15.81"}, {"state": "HCOOH", "formula": "CH₂O₂", "bonded_neighbours_Å": {"H1": "O2 0.97"}, "bader_charges_e": {"H1": 0.59, "O4": -1.21}}, {"state": "HCl", "formula": "HCl", "bonded_neighbours_Å": {"H1": "Cl2 1.28"}, "bader_charges_e": {"H1": 0.29, "Cl2": -0.29}}, {"state": "the surface without its Cu atom and 2 Cl", "formula": "Cu₂₉Cl₅₈", "other_starts_relaxed_by_dft_lie_higher_by_eV": [0.18, 0.59], "bonded_neighbours_Å": {"Cl53": "Cu24 2.13, Cu10 2.65", "Cl45": "Cu18 2.13, Cu6 2.65", "Cu24": "Cl53 2.13, Cl84 2.23, Cl61 2.26, Cl81 2.55", "Cu18": "Cl45 2.13, Cl69 2.23, Cl39 2.26, Cl70 2.55", "Cu10": "Cl54 2.27, Cl51 2.28, Cl62 2.29, Cl59 2.32, Cl53 2.65", "Cu6": "Cl54 2.27, Cl51 2.28, Cl46 2.29, Cl43 2.32, Cl45 2.65"}, "moments_muB": {"cell": 29.0, "sizes on the other Cu": "0.57 to 0.59"}, "gap_eV": {"r²SCAN+rVV10": 0.5, "HSE06-D3(BJ)": 2.05}, "dipole_e_Å": 0.07, "positions_Å": "Cu6 9.26 7.32 13.03; Cu10 7.19 4.78 13.03; Cu18 7.91 10.75 12.78; Cu24 3.55 5.42 12.78; Cl45 7.45 8.87 11.88; Cl53 5.30 6.25 11.88"}, {"state": "CuCl(HCOO)", "formula": "CuCHO₂Cl", "bonded_neighbours_Å": {"Cu1": "O3 1.95, O5 1.95, Cl2 2.05, C4 2.28"}, "bader_charges_e": {"Cu1": 1.03, "Cl2": -0.51, "O3": -1.15, "O5": -1.15}, "moments_muB": {"molecule": 1.0, "Cu1": 0.57, "Cl2": 0.18, "O3": 0.12, "O5": 0.12}, "homo_lumo_gap_eV": {"r²SCAN+rVV10": 1.49, "HSE06-D3(BJ)": 3.29}, "positions_Å": "Cu1 7.98 7.63 9.63; Cl2 7.91 7.18 11.62; O3 7.98 9.05 8.28; C4 8.04 8.14 7.41; O5 8.07 6.94 7.80; H6 8.08 8.39 6.34"}, {"state": "CuCl₂", "formula": "CuCl₂", "bonded_neighbours_Å": {"Cu1": "Cl2 2.03, Cl3 2.03"}, "bader_charges_e": {"Cu1": 0.87, "Cl3": -0.43}, "moments_muB": {"molecule": 1.0, "Cu1": 0.49, "Cl2": 0.26, "Cl3": 0.26}}]}, "run_times": ["r²SCAN+rVV10 relaxation in our DFT code, with the learned potential PET-MAD choosing the steps, 12 runs (87 to 93 atoms): 189 to 583 s each on 16 vCPUs (AMD EPYC).", "r²SCAN+rVV10 single point in our DFT code, with a search for lower electronic states, 12 runs (87 to 93 atoms): 120 to 285 s each on 16 vCPUs (AMD EPYC).", "search for low forms with the learned potential PET-MAD and D3(BJ), 5 runs (87 to 93 atoms): 1,017 to 1,837 s each on 16 vCPUs (AMD EPYC).", "search for low forms with the learned potential PET-MAD and D3(BJ) (90 atoms): 885 s on 32 vCPUs (Intel Xeon).", "rev-vdW-DF2 single point in our DFT code, with a search for lower electronic states, 4 runs (87 to 93 atoms): 92 to 402 s each on 16 vCPUs (AMD EPYC).", "RPBE single point in our DFT code, with a search for lower electronic states, 4 runs (87 to 93 atoms): 75 to 131 s each on 16 vCPUs (AMD EPYC).", "HSE06-D3(BJ) single point in our DFT code, with a search for lower electronic states, 4 runs (87 to 93 atoms): 19 to 24 s each on one H200.", "anneals by molecular dynamics, and relaxations with a learned potential, and not DFT, 3 runs (87 to 93 atoms): 73 to 106 s each on one shared H100.", "search for a molecule's low forms with the learned potential OrbMol-v2, 4 runs (2 to 6 atoms): 9 to 13 s each on 8 vCPUs (AMD EPYC).", "r²SCAN+rVV10 relaxation of a molecule in our DFT code, with the learned potential OrbMol-v2 choosing the steps, 4 runs (2 to 6 atoms): 13 to 106 s each on 16 vCPUs (AMD EPYC).", "r²SCAN+rVV10 single point of a molecule in our DFT code, with a search for lower electronic states, 3 runs (2 to 5 atoms): 37 to 78 s each on 8 vCPUs (AMD EPYC).", "rev-vdW-DF2 single point of a molecule in our DFT code, with a search for lower electronic states, 3 runs (2 to 5 atoms): 21 to 66 s each on 8 vCPUs (AMD EPYC).", "RPBE single point of a molecule in our DFT code, with a search for lower electronic states, 3 runs (2 to 5 atoms): 9 to 74 s each on 8 vCPUs (AMD EPYC).", "HSE06-D3(BJ) single point of a molecule in our DFT code, with a search for lower electronic states, 2 runs (2 to 5 atoms): 17 to 28 s each on 8 vCPUs (AMD EPYC).", "ωB97M-V single point of a molecule in our DFT code, with a search for lower electronic states, 2 runs (2 to 5 atoms): 60 to 72 s each on 8 vCPUs (AMD EPYC).", "r²SCAN+rVV10 single point of a molecule in our DFT code, with a search for lower electronic states (6 atoms): 144 s on 16 vCPUs (Intel Xeon).", "rev-vdW-DF2 single point of a molecule in our DFT code, with a search for lower electronic states (6 atoms): 58 s on 16 vCPUs (Intel Xeon 6975P-C).", "RPBE single point of a molecule in our DFT code, with a search for lower electronic states (6 atoms): 27 s on 16 vCPUs (AMD EPYC).", "HSE06-D3(BJ) single point of a molecule in our DFT code, with a search for lower electronic states (6 atoms): 10 s on one H100.", "ωB97M-V single point of a molecule in our DFT code, with a search for lower electronic states (6 atoms): 17 s on one H100.", "HSE06-D3(BJ) single point of a molecule in our DFT code, with a search for lower electronic states (3 atoms): 17 s on one H200.", "ωB97M-V single point of a molecule in our DFT code, with a search for lower electronic states (3 atoms): 19 s on one H200.", "r²SCAN+rVV10 single point of the bulk crystal in our DFT code, with a search for lower electronic states (3 atoms): 8 s on 16 vCPUs (AMD EPYC).", "rev-vdW-DF2 single point of the bulk crystal in our DFT code, with a search for lower electronic states (3 atoms): 7 s on 16 vCPUs (AMD EPYC).", "RPBE single point of the bulk crystal in our DFT code, with a search for lower electronic states (3 atoms): 7 s on 16 vCPUs (AMD EPYC).", "HSE06-D3(BJ) single point of the bulk crystal in our DFT code, with a search for lower electronic states (3 atoms): 12 s on one H100."]}